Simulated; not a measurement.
{"formula": "Ru5GaAl6", "space_group": "Immm", "property": "Bader charges", "method": {"name": "r²SCAN, with Bader's analysis of the density", "program": "our DFT code", "known_error": "In our tests on over 100 crystals, our DFT code's and VASP's mean charges of an element differed by 0.01 e in the median, and by about 0.3 e at most, in perchlorates, where our DFT code's match a calculation with all the electrons."}, "notes": ["Sites are numbered by element in the order of the structure's list, and are given only where an element's atoms differ by 0.05 e or more.", "A Bader charge is not an oxidation state: in a salt it's usually smaller, and in an alloy it also counts how the atoms share the space.", "Our own script averages the atoms' charges, and gives any maximum of the density on a bond between two like atoms of a non-metal or metalloid to those atoms.", "Electrons between the atoms, as in an electride, count as an atom's unless the density has a maximum there."], "values": {"mean_charges_e": {"Ru": -2.34, "Ga": -0.32, "Al": 2.01}, "charges_of_unlike_sites_e": {"Ru1": -2.51, "Ru2": -1.98, "Ru3": -2.63}, "mean_basin_volumes_Å3": {"Ru": 22.9, "Ga": 15.7, "Al": 5.3}}, "structure": {"cell": {"a": 4.217, "b": 6.19, "c": 12.399}, "sites": [["Ru", "2a", 0, 0, 0], ["Ru", "4i", 0, 0, 0.3536], ["Ru", "4j", 0.5, 0, 0.1716], ["Ga", "2d", 0.5, 0, 0.5], ["Al", "4h", 0, 0.2844, 0.5], ["Al", "8l", 0, 0.2323, 0.1748]], "relaxed_in": "r²SCAN", "starting_structure": "a calculated one from the Alexandria database"}, "ground_state": {"method": "r²SCAN", "program": "our DFT code", "energy_above_hull_meV_per_atom": 8, "magnetic_order": "none"}, "run_times": {"this_property": ["Our DFT code, r²SCAN single point with Bader charges (12 atoms, 540 k-points): 50 s on 4 vCPUs (AMD EPYC)."]}}